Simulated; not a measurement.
{"material": "amorphous SiO₂/largely crystalline HfO₂ with an oxide layer of 50% Sr and 50% Zr, at 10.9×10¹⁴ cations/cm²", "family": "thinner and thicker dipole layers between amorphous silica and largely crystalline hafnia", "design": {"dopant": "Zr", "codopant": "Sr", "share": 50, "cations": 12}, "added_cations_1e14_per_cm2": {"Sr": 5.44, "Zr": 5.44}, "method": "Learned potentials made this structure. NEP89 quenched the two films, and PET-MAD relaxed them, and then, with every mass set to 25 u, melted the middle of the stack at 5000 K, held it at 3200 K for 4.5 ps, cooled it to 1400 K in 9 ps and then to 100 K, and relaxed it. r²SCAN at 500 eV (PAW, Γ point, dipole correction) then relaxed it for up to 12 steps, towards 0.12 eV/Å. Atoms tagged 0 stayed where the potentials put them, and those tagged 2 moved as one body. The undoped stacks' and crystalline oxides' values were calculated beforehand in the DFT code, with the same PAW files. A threshold shift is the vacuum step of a blank, which is the same stack with a layer of HfO₂, less this stack's. The blank's layer has as many cations as this one. What HSE06 adds to the blank is taken from a blank with eight. No cell was tested for whether bonds still join the silica to the hafnia.", "check_against_measurements": "At this dose the method failed its check. With La, Al and Y, mean shifts from the blank were 0.37 V off, where predicting no shift gives 0.29, though the three came out in the measured order. From the stack with no layer, which wasn't the check's zero, they were 0.20 V off. The measured values were interpolated or scaled from other doses, and the other elements and quantities are unchecked at this one. Measured with Sr alone, in other stacks: the most negative of five caps of unknown dose (Kirsch et al., Applied Physics Letters, 2008), whose shifts were 0.25 to 0.6 V in size (Sivasubramani et al., VLSI Symposium 2007). No measured shift was compared for Zr.", "limits": "There is no silicon channel, gate metal or fixed charge, and the layer was put at the interface by hand. The potentials have no explicit long-range electrostatics. PET-MAD's energies favour large dipoles more than r²SCAN's do, so it probably exaggerates differences between layers. The slab's free faces can set its gap. The melt's height is fixed by an assumed volume for each oxide, which the added thickness mostly repeats.", "note": "This is one small glass. Its step scatters from glass to glass by 0.6 to 1.2 V, depending on the layer, so only the mean of many is a prediction. A state's shares are as the DFT code divides it among the atoms, and another division would give other shares.", "zero_of_the_shifts": "The blank only adds HfO₂ to HfO₂, which should shift nothing, yet its vacuum step lies 0.41 ± 0.05 V from that of the stack with no layer, for an unknown cause. So the zero of these shifts is unsure by about that much, and those from the blank were mostly more negative than the measured ones.", "threshold_shift_of_all_cells_V": {"mean": -0.906, "standard_error": 0.074, "cells": 127, "mean_from_the_stack_with_no_layer": -0.501}, "r2SCAN": {"vacuum_step_hafnia_less_silica_eV": -1.579, "slab_gap_eV": 3.279, "highest_filled_state_shares": {"Si": 0.04, "O": 0.95, "Hf": 0.0, "Zr": 0.0, "Sr": 0.01}, "lowest_empty_state_shares": {"Si": 0.0, "O": 0.35, "Hf": 0.16, "Zr": 0.48, "Sr": 0.01}, "threshold_shift_V": -0.183, "largest_force_left_eV_per_angstrom": 0.149, "dopants": {"Sr": {"effective_coordination_number": 5.75, "oxygen_bond_angstrom": 2.574, "share_of_its_oxygens_on_Si": 0.59, "share_of_its_oxygens_on_Hf": 0.37}, "Zr": {"effective_coordination_number": 6.0, "oxygen_bond_angstrom": 2.109, "share_of_its_oxygens_on_Si": 0.17, "share_of_its_oxygens_on_Hf": 0.73}}, "Si_O_Si_bridges": 44, "oxygens_on_one_Si": 9, "O_O_bonds": 0}, "structure_from_the_learned_potentials": {"cell_angstrom": [10.5, 10.5, 30.0], "elements": "Si O O Si O O O O O O O O O O Si O O O O Si O Si O Si O O O Si O O Si O Si Si O O O O O Si O O Si Si Si Si Si O O O O O O Si Si O O O Si Si Si Si O O O O O O Si Si O O O O Hf O O Hf Hf O O Hf O O O O O Hf Hf O O Hf Hf O O Hf O O O O O Hf O O O Hf Hf Hf O O Hf O O O Hf O O O O O O O O Hf O Hf Hf Hf Hf O O O O O O O O Hf Hf Hf Hf O O O Zr Sr O Sr O O Sr O O O O Zr O Zr Sr O Zr Zr O O O O Zr O Sr O Sr O O O", "tags": "100111110011010010000000101011011001100100010100000110010011110011111001221221222221111112221121211121212221121212221122112211212111221212221111111111111111111111111111111111", "positions_angstrom": [[5.652, 5.464, 9.961], [6.033, 1.217, 6.321], [3.886, 8.082, 8.637], [3.508, 4.473, 12.149], [0.74, 8.234, 12.316], [0.361, 3.23, 13.879], [10.422, 0.86, 9.303], [7.12, 4.823, 10.49], [4.447, 2.524, 8.048], [1.002, 2.716, 5.285], [1.57, 10.377, 11.149], [7.747, 2.458, 11.495], [8.086, 0.843, 8.007], [10.193, 6.372, 13.735], [3.244, 1.565, 8.578], [6.092, 9.52, 7.854], [0.481, 2.225, 11.52], [9.304, 9.105, 8.056], [6.905, 5.936, 6.05], [1.547, 9.244, 5.888], [5.449, 5.414, 8.3], [9.769, 4.477, 8.517], [0.288, 3.91, 7.417], [2.596, 6.413, 6.011], [4.066, 8.167, 12.427], [10.462, 9.365, 5.609], [9.808, 9.139, 10.39], [6.982, 0.121, 7.024], [1.858, 4.451, 11.967], [4.356, 4.821, 10.739], [2.14, 1.703, 5.899], [9.471, 4.295, 11.822], [5.483, 8.275, 11.535], [4.805, 9.402, 8.825], [7.857, 9.764, 5.955], [8.908, 3.296, 9.279], [0.006, 8.731, 14.926], [8.753, 5.523, 7.827], [1.642, 5.239, 5.413], [1.025, 1.248, 10.387], [5.622, 3.816, 6.149], [9.032, 7.354, 5.992], [8.516, 5.862, 6.263], [7.662, 0.852, 11.665], [4.952, 2.414, 6.497], [0.803, 8.951, 10.869], [9.152, 8.893, 6.421], [4.192, 6.049, 5.992], [2.104, 0.169, 5.347], [2.278, 7.878, 5.306], [9.487, 4.816, 5.402], [2.537, 1.848, 10.004], [1.64, 7.996, 9.868], [5.515, 5.344, 6.664], [2.284, 7.912, 8.389], [5.121, 9.472, 10.442], [2.138, 6.531, 7.566], [2.01, 1.713, 7.535], [9.051, 10.387, 9.105], [0.598, 7.656, 13.83], [0.45, 3.652, 12.339], [8.345, 3.711, 10.728], [3.814, 0.082, 8.415], [1.738, 9.137, 7.492], [10.394, 5.377, 9.673], [2.191, 7.446, 14.303], [5.834, 6.985, 10.579], [10.485, 6.849, 17.098], [3.73, 7.217, 13.737], [0.465, 4.179, 5.827], [3.65, 2.209, 5.55], [3.886, 5.686, 13.225], [7.265, 10.004, 24.649], [2.017, 2.993, 24.666], [7.527, 8.235, 20.539], [2.017, 9.998, 24.654], [4.46, 6.49, 24.715], [2.244, 8.213, 20.593], [5.889, 2.993, 23.175], [9.704, 2.997, 24.712], [7.264, 3.0, 24.642], [0.644, 9.998, 23.183], [9.706, 6.5, 24.706], [8.93, 8.299, 18.848], [6.17, 8.222, 18.94], [3.616, 4.786, 18.946], [0.822, 4.75, 19.077], [8.207, 1.612, 17.128], [7.542, 4.736, 20.625], [2.017, 6.5, 24.665], [4.46, 2.988, 24.71], [0.646, 2.999, 23.191], [2.304, 4.669, 20.529], [8.672, 6.516, 20.692], [10.029, 4.748, 22.897], [4.831, 9.899, 19.334], [2.053, 8.246, 22.703], [7.722, 6.954, 16.872], [8.739, 4.92, 18.717], [7.729, 1.272, 15.229], [7.301, 8.247, 22.698], [10.16, 6.539, 19.21], [10.028, 8.249, 22.891], [0.863, 6.554, 20.94], [2.056, 4.75, 22.71], [8.559, 8.248, 24.28], [3.309, 1.24, 24.288], [7.386, 1.283, 20.618], [3.374, 6.441, 20.887], [7.303, 4.756, 22.694], [2.27, 1.216, 20.518], [4.46, 9.99, 24.713], [8.736, 3.098, 20.709], [9.706, 9.998, 24.706], [8.556, 1.248, 24.277], [7.3, 1.249, 22.691], [0.871, 9.997, 21.037], [7.374, 9.006, 15.581], [10.028, 1.251, 22.893], [4.773, 1.241, 22.891], [3.399, 9.975, 20.769], [8.637, 9.966, 20.792], [4.778, 4.744, 22.9], [3.309, 8.24, 24.288], [6.125, 9.92, 21.02], [4.789, 6.412, 19.413], [8.556, 4.748, 24.28], [10.07, 10.055, 19.369], [5.89, 9.994, 23.18], [0.961, 2.996, 21.014], [6.13, 6.554, 21.024], [7.535, 4.516, 15.49], [2.053, 1.253, 22.703], [4.776, 8.242, 22.897], [2.174, 0.198, 15.811], [7.266, 6.499, 24.659], [6.038, 1.077, 19.095], [0.647, 6.499, 23.188], [5.895, 6.494, 23.185], [3.312, 4.741, 24.293], [3.869, 0.798, 16.446], [8.558, 0.288, 12.915], [0.811, 1.264, 19.106], [6.211, 2.963, 21.041], [7.118, 5.024, 17.305], [10.465, 0.849, 14.697], [6.167, 0.76, 12.325], [9.17, 6.757, 11.14], [3.46, 2.862, 20.479], [6.626, 8.6, 12.604], [5.836, 3.067, 14.602], [9.518, 10.261, 17.158], [5.307, 6.174, 17.293], [4.792, 9.628, 17.17], [8.761, 1.263, 19.087], [5.891, 7.964, 16.614], [6.809, 2.947, 17.583], [10.167, 3.031, 19.259], [3.838, 0.772, 12.35], [9.763, 2.771, 17.107], [4.819, 2.934, 18.803], [6.858, 10.268, 14.059], [7.894, 0.088, 10.293], [4.061, 3.112, 12.783], [3.59, 8.097, 18.968], [4.319, 2.729, 16.821], [9.181, 8.339, 16.589], [4.64, 7.641, 15.005], [2.182, 8.298, 16.794], [6.102, 4.732, 19.211], [9.974, 4.764, 15.495], [3.543, 0.968, 18.649], [5.017, 0.605, 14.728], [0.937, 8.406, 19.022]]}, "structure_after_r2SCAN": {"cell_angstrom": [10.5, 10.5, 30.0], "elements": "Si O O Si O O O O O O O O O O Si O O O O Si O Si O Si O O O Si O O Si O Si Si O O O O O Si O O Si Si Si Si Si O O O O O O Si Si O O O Si Si Si Si O O O O O O Si Si O O O O Hf O O Hf Hf O O Hf O O O O O Hf Hf O O Hf Hf O O Hf O O O O O Hf O O O Hf Hf Hf O O Hf O O O Hf O O O O O O O O Hf O Hf Hf Hf Hf O O O O O O O O Hf Hf Hf Hf O O O Zr Sr O Sr O O Sr O O O O Zr O Zr Sr O Zr Zr O O O O Zr O Sr O Sr O O O", "tags": "100111110011010010000000101011011001100100010100000110010011110011111001221221222221111112221121211121212221121212221122112211212111221212221111111111111111111111111111111111", "positions_angstrom": [[5.606, 5.355, 9.929], [6.033, 1.217, 6.321], [3.886, 8.082, 8.637], [3.406, 4.295, 11.988], [0.622, 8.089, 12.215], [0.346, 3.117, 13.791], [10.412, 0.807, 9.239], [7.052, 4.715, 10.483], [4.447, 2.524, 8.048], [1.002, 2.716, 5.285], [1.486, 10.312, 11.132], [7.736, 2.397, 11.509], [8.086, 0.843, 8.007], [9.956, 6.286, 13.657], [3.244, 1.565, 8.578], [6.092, 9.52, 7.854], [0.381, 2.168, 11.422], [9.304, 9.105, 8.056], [6.905, 5.936, 6.05], [1.547, 9.244, 5.888], [5.449, 5.414, 8.3], [9.769, 4.477, 8.517], [0.288, 3.91, 7.417], [2.596, 6.413, 6.011], [3.92, 7.942, 12.247], [10.462, 9.365, 5.609], [9.726, 9.114, 10.367], [6.982, 0.121, 7.024], [1.767, 4.384, 11.849], [4.288, 4.686, 10.622], [2.14, 1.703, 5.899], [9.415, 4.242, 11.797], [5.37, 8.127, 11.455], [4.805, 9.402, 8.825], [7.857, 9.764, 5.955], [8.899, 3.278, 9.254], [0.011, 8.586, 14.817], [8.753, 5.523, 7.827], [1.642, 5.239, 5.413], [0.99, 1.188, 10.342], [5.622, 3.816, 6.149], [9.032, 7.354, 5.992], [8.516, 5.862, 6.263], [7.615, 0.788, 11.638], [4.952, 2.414, 6.497], [0.72, 8.888, 10.825], [9.152, 8.893, 6.421], [4.192, 6.049, 5.992], [2.104, 0.169, 5.347], [2.278, 7.878, 5.306], [9.487, 4.816, 5.402], [2.512, 1.784, 10.002], [1.602, 7.971, 9.84], [5.515, 5.344, 6.664], [2.284, 7.912, 8.389], [5.092, 9.406, 10.44], [2.138, 6.531, 7.566], [2.01, 1.713, 7.535], [9.028, 10.366, 9.093], [0.481, 7.484, 13.709], [0.389, 3.57, 12.262], [8.311, 3.643, 10.703], [3.814, 0.082, 8.415], [1.738, 9.137, 7.492], [10.373, 5.368, 9.683], [2.064, 7.142, 14.104], [5.784, 6.872, 10.518], [10.388, 6.54, 16.802], [3.606, 6.972, 13.548], [0.465, 4.179, 5.827], [3.65, 2.209, 5.55], [3.859, 5.443, 13.098], [7.112, 9.662, 24.284], [1.864, 2.651, 24.301], [7.42, 7.892, 20.196], [1.865, 9.656, 24.289], [4.308, 6.148, 24.35], [2.133, 7.912, 20.251], [5.737, 2.651, 22.809], [9.552, 2.655, 24.347], [7.112, 2.658, 24.277], [0.492, 9.656, 22.817], [9.554, 6.158, 24.341], [8.821, 7.944, 18.529], [6.061, 7.848, 18.59], [3.501, 4.468, 18.621], [0.726, 4.418, 18.701], [7.882, 1.155, 17.045], [7.478, 4.434, 20.265], [1.864, 6.158, 24.299], [4.308, 2.646, 24.345], [0.494, 2.657, 22.826], [2.142, 4.361, 20.195], [8.561, 6.183, 20.381], [9.877, 4.406, 22.532], [4.769, 9.56, 18.973], [1.9, 7.904, 22.337], [7.612, 6.585, 16.5], [8.639, 4.642, 18.361], [7.436, 1.048, 15.141], [7.149, 7.905, 22.332], [10.055, 6.194, 18.86], [9.875, 7.907, 22.526], [0.736, 6.217, 20.59], [1.904, 4.408, 22.344], [8.407, 7.906, 23.914], [3.156, 0.898, 23.922], [7.321, 0.888, 20.25], [3.238, 6.124, 20.55], [7.15, 4.414, 22.328], [2.199, 0.918, 20.199], [4.307, 9.648, 24.348], [8.612, 2.818, 20.373], [9.553, 9.656, 24.34], [8.403, 0.906, 23.911], [7.147, 0.907, 22.326], [0.768, 9.67, 20.703], [7.259, 8.778, 15.429], [9.876, 0.909, 22.527], [4.621, 0.899, 22.526], [3.288, 9.66, 20.404], [8.538, 9.584, 20.483], [4.626, 4.402, 22.534], [3.156, 7.898, 23.923], [5.991, 9.623, 20.671], [4.66, 6.128, 19.104], [8.404, 4.406, 23.914], [9.996, 9.717, 19.053], [5.738, 9.652, 22.815], [0.816, 2.658, 20.664], [5.993, 6.288, 20.704], [7.374, 4.12, 15.228], [1.9, 0.911, 22.338], [4.624, 7.9, 22.532], [2.094, 0.101, 15.649], [7.114, 6.157, 24.293], [6.424, 0.292, 18.442], [0.495, 6.157, 22.822], [5.743, 6.152, 22.82], [3.159, 4.399, 23.928], [3.839, 0.614, 16.2], [8.464, 0.141, 12.872], [0.838, 0.91, 18.722], [6.012, 2.486, 20.537], [6.944, 4.691, 16.993], [10.37, 0.776, 14.779], [6.107, 0.713, 12.253], [9.053, 6.709, 11.114], [3.308, 2.617, 20.235], [6.493, 8.434, 12.539], [5.778, 2.8, 14.134], [9.377, 9.937, 16.939], [5.165, 5.853, 16.971], [4.594, 9.323, 16.85], [8.841, 0.948, 18.917], [5.784, 7.656, 16.366], [6.759, 2.671, 17.633], [10.06, 2.675, 18.882], [3.733, 0.542, 12.194], [9.537, 2.356, 16.857], [4.707, 2.77, 18.592], [6.729, 10.055, 13.93], [7.839, 0.066, 10.246], [3.889, 2.885, 12.547], [3.502, 7.814, 18.653], [4.357, 2.519, 16.554], [9.068, 8.022, 16.32], [4.508, 7.441, 14.786], [2.104, 8.161, 16.491], [5.977, 4.531, 18.95], [9.808, 4.527, 15.369], [3.713, 0.794, 18.455], [4.845, 0.34, 14.461], [0.849, 8.088, 18.681]]}, "run_times": ["melt and quench of 2 cells with the learned potential PET-MAD, 64 runs (174 atoms): 2,868 to 5,263 s each on 4 vCPUs (AMD EPYC, Intel Xeon).", "r²SCAN relaxation, 127 runs (174 atoms): 126 to 1,047 s each on 16 vCPUs (AMD EPYC, Intel Xeon).", "HSE06 single point, 4 runs (174 atoms): 421 to 773 s each on 16 vCPUs (AMD EPYC)."]}